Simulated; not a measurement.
{"formula": "Fe2PaWO8", "space_group": "I-4m2", "property": "relaxed structure and formation energy", "method": {"name": "r²SCAN+U (U = 2.5 eV on Fe and 3 eV on W)", "program": "dft", "known_error": "On oxides and halides with a U in our tests, it missed measured formation enthalpies by 0.03 eV per atom and volumes by 1% on average."}, "notes": ["A learned potential took the relaxation's first steps, and DFT finished it. No distortion of lower symmetry was looked for, except any that an order of spins or orbitals brings, so the crystal may be unstable against one.", "The values with spin–orbit coupling rest on a further run, with no atom moved and the spins started along c. All the others leave it out.", "The hull is built from a list of measured and predicted phases of these elements, in the same method. Most of those were relaxed by a learned potential and then loosely by DFT, which in a few left the potential's cell as it was.", "The energies of the metals with a U, and of O₂, F₂ and Cl₂, each have a shift that is fitted to measured formation enthalpies.", "A label such as Fe1 counts that element's sites, in the structure's order.", "The formation energy is relative to Fe's fitted energy, tetragonal Pa, W's fitted energy and O₂'s fitted energy.", "Our list of phases has no other structure of this formula, so none was compared.", "Few compounds of Pa have been made, so a missing competing phase is likelier than usual.", "Protactinium has no stable isotope, so this crystal is radioactive.", "Its gap is called direct or indirect in the zone of the magnetic cell, which is twice as large as the crystal's primitive cell and folds its bands.", "The formation energy isn't corrected for spin–orbit coupling.", "In our tests on oxides, the gap in r²SCAN with a U missed measured ones by 0.5 eV on average, and was about as often too wide as too narrow.", "r²SCAN+U can choose the wrong magnetic order, or give one to a crystal that really has none."], "caution": "Some of these results are doubtful; see the notes after them.", "values": {"formation_energy_eV_per_atom": -2.313, "energy_above_hull_meV_per_atom": 217, "band_gap_eV": 0.99, "gap_is_direct": false, "least_direct_gap_eV": 1.04, "density_g_per_cm3": 7.44, "volume_Å3_per_atom": 12.17, "magnetic_order": "antiferromagnetic", "kind_of_order_is_decided_in_this_method": true, "net_moment_μB_per_formula_unit": 0.0, "band_gap_with_spin_orbit_eV": 0.94, "dimensions_of_bonding": 3, "is_polar": false, "nearest_neighbours_Å": {"Fe–O": 1.86, "W–O": 1.97, "Pa–O": 2.13}, "neighbours": {"Fe1": "4 O at 1.86 Å [FeO₄ tetrahedron, angles 94 to 118°]", "Fe2": "4 O at 1.97 Å [FeO₄, with angles of 72 and 131°]", "Pa": "8 O (4 at 2.13 and 4 at 2.52 Å)", "W": "8 O (4 at 1.97 and 4 at 2.14 Å) [distorted WO₈ triangular dodecahedron]", "O1": "1 Fe at 1.86 Å, 1 W at 1.97 Å (Fe–O–W 149°) and 1 Pa at 2.52 Å", "O2": "1 Fe at 1.97 Å, 1 Pa at 2.13 Å and 1 W at 2.14 Å"}, "shortest_distances_of_other_pairs_Å": {"Fe–Pa": 3.39, "Fe–W": 3.39, "Fe–Fe": 3.69, "Pa–W": 3.69}, "lowest_mixture_of_other_formulas": [{"formula": "FeWO4", "space_group": "P2/c", "share_of_atoms": 0.5, "formation_energy_eV_per_atom": -2.043, "structure_is_from": "the Materials Project"}, {"formula": "Pa2O5", "space_group": "R-3m", "share_of_atoms": 0.292, "formation_energy_eV_per_atom": -3.954, "structure_is_from": "our own calculations"}, {"formula": "Fe2O3", "space_group": "R-3c", "share_of_atoms": 0.208, "formation_energy_eV_per_atom": -1.703, "structure_is_from": "the Materials Project"}], "energy_above_that_mixture_meV_per_atom": 217}, "structure": {"cell": {"a": 6.565, "c": 6.779}, "sites": [["Fe", "2a", 0, 0, 0], ["Fe", "2c", 0, 0.5, 0.25], ["Pa", "2b", 0, 0, 0.5], ["W", "2d", 0, 0.5, 0.75], ["O", "8i", 0.2072, 0, 0.1872], ["O", "8i", 0.3237, 0, 0.5149]], "relaxed_in": "r²SCAN+U (U = 2.5 eV on Fe and 3 eV on W)", "before_relaxation": {"source": "a calculated one from the Alexandria database", "space_group": "I-4m2", "cell": {"a": 6.662, "c": 6.818}, "sites": [["Fe", "2a", 0, 0, 0], ["Fe", "2c", 0, 0.5, 0.25], ["Pa", "2b", 0, 0, 0.5], ["W", "2d", 0, 0.5, 0.75], ["O", "8i", 0.2055, 0, 0.1882], ["O", "8i", 0.3213, 0, 0.5176]]}}, "notes_on_the_results": {"notes": ["Through its 4 O, Fe1 shares edges with 2 Pa, and corners with 4 W. Through its 4 O, Fe2 shares edges with 2 W, and corners with 4 Pa. Through its 8 O, Pa shares edges with 2 Fe and 4 W, and corners with 4 Fe. Through its 8 O, W shares edges with 2 Fe and 4 Pa, and corners with 4 Fe.", "In rougher runs, whose k-points may differ, another magnetic order lies only 2.7 meV per Fe above the one that is given, and has a gap in r²SCAN+U that is about 0.3 eV narrower.", "Occupations of the d shells' natural orbitals, out of 1 for each spin, with U = 2.5 eV on Fe and 3 eV on W: Fe1, majority 0.99 × 5 and minority 0.21 × 3, 0.12 × 2; Fe2, majority 1.00, 0.99, 0.98 × 2, 0.97 and minority 0.97, 0.12 × 2, 0.06, 0.03; W, majority 0.38, 0.36, 0.34 × 2, 0.33 and minority 0.37, 0.35, 0.33 × 2, 0.31.", "The electrons with a U may settle in several states, and this is the lowest that a search found in this cell."]}, "run_times": {"relaxation_and_ground_state": ["The learned potential PET-OMat, first guess at the structure, which DFT may not use (12 atoms): 9 s on 4 vCPUs (AMD EPYC).", "r²SCAN+U single point, 10 runs: from 21 s (12 atoms, 96 k-points, light settings) to 5.8 min (12 atoms, 256 k-points, spin-polarised) on 4 vCPUs (Intel Xeon), summing to 14 min.", "r²SCAN+U single point, 5 runs (spin-polarised, light settings): from 32 s (24 atoms, 48 k-points) to 67 s (48 atoms, 24 k-points) on 16 vCPUs (Intel Xeon), summing to 4.5 min.", "r²SCAN+U search for the lowest filling of the orbitals, 2 runs (spin-polarised, light settings): 2.5 min (12 atoms, 3×3×3 k-mesh) and 9.6 min (24 atoms, 12 k-points) on 4 vCPUs (Intel Xeon).", "r²SCAN+U relaxation, 4 runs (12 atoms, spin-polarised): from 2.0 min (5×5×5 k-mesh, 6 steps) to 3.9 min (5×5×5 k-mesh, 10 steps) on 16 vCPUs (Intel Xeon), summing to 11 min.", "r²SCAN+U relaxation (24 atoms, 128 k-points, spin-polarised, 5 steps): 22 min on 32 vCPUs (Intel Xeon).", "r²SCAN+U relaxation, with its SCF unconverged (24 atoms, 128 k-points, spin-polarised): 21 min on 16 vCPUs (Intel Xeon).", "r²SCAN+U single point with band energies, 3 runs (24 atoms, spin-polarised): from 75 s (48 k-points, bands at 12 k-points) to 5.5 min (128 k-points, bands at 226 k-points) on 16 vCPUs (Intel Xeon), summing to 11 min.", "r²SCAN+U+SOC single point with band energies (24 atoms, 48 k-points, bands at 12 k-points): 3.9 min on 16 vCPUs (Intel Xeon).", "Together these used 27 vCPU-hours."]}}